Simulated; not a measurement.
{"formula": "Li3Mn5Cr3O16", "space_group": "Cm", "property": "Bader charges", "method": {"name": "r²SCAN+U (U = 1.7 eV on Mn and 1 eV on Cr), with Bader's analysis of the density", "program": "our DFT code", "known_error": "In our tests on over 100 crystals, our DFT code's and VASP's mean charges of an element differed by 0.01 e in the median, and by about 0.3 e at most, in perchlorates, where our DFT code's match a calculation with all the electrons."}, "notes": ["Sites are numbered by element in the order of the structure's list, and are given only where an element's atoms differ by 0.05 e or more.", "A Bader charge is not an oxidation state: in a salt it's usually smaller, and in an alloy it also counts how the atoms share the space.", "Our own script averages the atoms' charges, and gives any maximum of the density on a bond between two like atoms of a non-metal or metalloid to those atoms.", "The remaining notes are on the crystal's structure and ground state.", "In our tests on oxides, the gap in r²SCAN with a U missed measured ones by 0.5 eV on average, and was about as often too wide as too narrow.", "r²SCAN+U can choose the wrong magnetic order, or give one to a crystal that really has none."], "values": {"mean_charges_e": {"Li": 0.9, "Mn": 1.99, "Cr": 1.86, "O": -1.14}, "charges_of_unlike_sites_e": {"O1": -1.16, "O2": -1.12, "O3": -1.0, "O4": -1.17, "O5": -1.03, "O6": -1.16, "O7": -1.16, "O8": -1.14, "O9": -1.21, "O10": -1.04, "O11": -1.17, "O12": -1.21}, "mean_basin_volumes_Å3": {"Li": 3.1, "Mn": 6.7, "Cr": 7.7, "O": 12.9}}, "structure": {"cell": {"a": 10.108, "b": 5.739, "c": 9.964, "beta": 109.12}, "sites": [["Li", "2a", 0, 0, 0], ["Li", "2a", 0.1339, 0, 0.3741], ["Li", "2a", 0.5026, 0, 0.5077], ["Mn", "2a", 0.3163, 0, 0.9363], ["Mn", "4b", 0.3174, 0.2519, 0.1886], ["Mn", "4b", 0.3168, 0.2499, 0.6904], ["Cr", "2a", 0.0672, 0, 0.6913], ["Cr", "2a", 0.5687, 0, 0.1876], ["Cr", "2a", 0.8177, 0, 0.44], ["O", "2a", 0.2031, 0, 0.5841], ["O", "2a", 0.213, 0, 0.0707], ["O", "2a", 0.4186, 0, 0.8069], ["O", "2a", 0.4319, 0, 0.2937], ["O", "2a", 0.7069, 0, 0.087], ["O", "2a", 0.7108, 0, 0.5763], ["O", "2a", 0.9247, 0, 0.3024], ["O", "2a", 0.9298, 0, 0.7949], ["O", "4b", 0.2017, 0.2683, 0.3038], ["O", "4b", 0.2058, 0.2217, 0.8104], ["O", "4b", 0.4309, 0.2252, 0.0681], ["O", "4b", 0.4331, 0.2696, 0.5748]], "relaxed_in": "r²SCAN+U (U = 1.7 eV on Mn and 1 eV on Cr)", "starting_structure": "a calculated one from the Alexandria database"}, "ground_state": {"method": "r²SCAN+U", "program": "our DFT code", "energy_above_hull_meV_per_atom": 12, "magnetic_order": "ferrimagnetic"}, "run_times": {"this_property": ["Our DFT code, r²SCAN+U single point with Bader charges (27 atoms, 160 k-points, spin-polarised): 2.9 min on 16 vCPUs (Intel Xeon)."]}}